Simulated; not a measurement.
{"formula": "Sr2Pd3CuSi4", "space_group": "P-4m2", "property": "electric field gradients and quadrupole couplings", "method": {"name": "r²SCAN", "program": "our DFT code", "known_error": "In our tests on 74 crystals, 83 quadrupole couplings of various elements lay typically 10% from the measured ones, and within 25% four times in five, though small ones can be far off."}, "notes": ["The gradients are for atoms at rest. Vzz is the tensor's principal value of largest size. A coupling is the size of eQVzz/h, for the isotope's tabulated quadrupole moment Q (Stone, IAEA, INDC(NDS)-0833, 2021). A site's number counts its element's sites in the structure's order."], "caution": "Some of these results are doubtful; see the notes after them.", "values": {"sites": {"Sr": {"Vzz_1e21_V_per_m2": 2.01, "asymmetry": 0.24, "isotope": "87Sr", "quadrupole_coupling_size_MHz": 14.9, "highest_NQR_line_MHz": 2.46}, "Pd1": {"Vzz_1e21_V_per_m2": 4.29, "asymmetry": 0.0, "isotope": "105Pd", "quadrupole_coupling_size_MHz": 68.4, "highest_NQR_line_MHz": 20.5}, "Pd2": {"Vzz_1e21_V_per_m2": -1.19, "asymmetry": 0.44, "isotope": "105Pd", "quadrupole_coupling_size_MHz": 18.9, "highest_NQR_line_MHz": 5.49}, "Cu": {"Vzz_1e21_V_per_m2": 0.82, "asymmetry": 0.0, "Vzz_axis": "along c", "isotope": "63Cu", "quadrupole_coupling_size_MHz": 4.37, "highest_NQR_line_MHz": 2.19}, "Si1": {"Vzz_1e21_V_per_m2": -3.76, "asymmetry": 0.0}, "Si2": {"Vzz_1e21_V_per_m2": -3.85, "asymmetry": 0.0}, "Si3": {"Vzz_1e21_V_per_m2": 0.88, "asymmetry": 0.34}}}, "structure": {"cell": {"a": 4.26, "c": 10.068}, "sites": [["Sr", "2g", 0, 0.5, 0.2499], ["Pd", "1a", 0, 0, 0], ["Pd", "2g", 0, 0.5, 0.624], ["Cu", "1b", 0.5, 0.5, 0], ["Si", "1c", 0.5, 0.5, 0.5], ["Si", "1d", 0, 0, 0.5], ["Si", "2g", 0, 0.5, 0.8783]], "relaxed_in": "r²SCAN", "starting_structure": "a calculated one from the Alexandria database"}, "ground_state": {"method": "r²SCAN", "program": "our DFT code", "energy_above_hull_meV_per_atom": 47, "magnetic_order": "none"}, "notes_on_the_results": {"notes": ["At Cu, a coarser mesh of k-points changes the gradient by 8%.", "By Löwdin's projections, Cu's d orbitals hold 9.68 electrons, and dxy + dx²−y² − (dxz + dyz)/2 − dz² is −0.02, with z along the axis of Vzz. These counts move charge from anions to cations, so they compare only between sites with like neighbours, and to about 0.03 electron. A positive imbalance makes Vzz more positive, but uneven p orbitals, which aren't counted, often outweigh it.", "The gradient at Pd1 and Pd2 is what is left of large parts that cancel. In our repeats of gradients over 0.3 × 10²¹ V/m² that passed our other checks, our DFT code's and VASP's sizes differed by over a quarter at 3 of 36 sites of Pd and 12 of 55 of Pt.", "At Sr, Pd1, Pd2, Si1, Si2 and Si3, a coarser mesh of k-points may change the gradient by up to a quarter, or by 0.04 × 10²¹ V/m² where it is small."]}, "run_times": {"this_property": ["Our DFT code, r²SCAN single point with electric field gradients (10 atoms, 2,250 k-points): 27 s on 16 vCPUs (AMD EPYC).", "Our DFT code, r²SCAN single point with electric field gradients (10 atoms, 1,024 k-points): 56 s on 4 vCPUs (Intel Xeon).", "Our DFT code, r²SCAN single point (10 atoms, 486 k-points): 33 s on 4 vCPUs (AMD EPYC).", "Together these used 13 vCPU-minutes."]}}